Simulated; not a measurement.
{"formula": "Mg2CdZn2Se5", "space_group": "Imm2", "property": "a calculation that gave no result", "of": {"calculation": "a switching path"}, "method": {"name": "a switching path, for the crystal as relaxed in r²SCAN+rVV10", "program": "The DFT code for the ground state"}, "notes": ["The remaining notes are on the crystal's structure and ground state.", "The gap in r²SCAN+rVV10 is typically 20 to 30% too narrow, by our tests."], "structure": {"cell": {"a": 4.116, "b": 20.595, "c": 5.891}, "sites": [["Mg", "4d", 0, 0.2003, 0], ["Cd", "2a", 0, 0, 0.0048], ["Zn", "4d", 0, 0.4004, 0.0013], ["Se", "2b", 0, 0.5, 0.2265], ["Se", "4d", 0, 0.1029, 0.2705], ["Se", "4d", 0, 0.3035, 0.2442]], "relaxed_in": "r²SCAN+rVV10", "starting_structure": "a calculated one, made by putting other elements into a structure from the Materials Project or the Crystallography Open Database and relaxing it with the learned potential PET-OMat"}, "ground_state": {"method": "r²SCAN+rVV10", "program": "dft", "energy_above_hull_meV_per_atom": 21, "magnetic_order": "none"}, "notes_on_the_results": {"notes": ["The polarisation would be the change from a reference, a non-polar structure halfway to the reversed crystal, and each one that DFT was given couldn't be relaxed, or changed too far as it relaxed. The search found only far references, which take a large shear, or a shift of over 1.2 Å for some atom or 0.56 Å as a root mean square. A real crystal may well not switch by so long a route."]}, "run_times": {"this_calculation": ["The learned potential PET-OMat, screening of polarisation-switching paths (10 atoms, 2 paths): 11 s on 4 vCPUs (Intel Xeon).", "r²SCAN+rVV10 relaxation, 3 runs (10 atoms): from 12 s (120 k-points, 5 steps) to 21 s (40 k-points, 16 steps) on 16 vCPUs (AMD EPYC), summing to 51 s.", "r²SCAN+rVV10 relaxation (10 atoms, 40 k-points, 14 steps): 35 s on 4 vCPUs (AMD EPYC).", "r²SCAN+rVV10 single point (10 atoms, 200 k-points): 14 s on 16 vCPUs (AMD EPYC).", "r²SCAN+rVV10 single point, 2 runs (10 atoms): 19 s (200 k-points) and 21 s (484 k-points) on 4 vCPUs (AMD EPYC).", "Together these used 23 vCPU-minutes."]}}